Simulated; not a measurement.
{"formula": "KNiPS4", "space_group": "P4_2/mnm", "property": "Bader charges", "method": {"name": "r²SCAN+rVV10, with Bader's analysis of the density", "program": "our DFT code", "known_error": "In our tests on over 100 crystals, our DFT code's and VASP's mean charges of an element differed by 0.01 e in the median, and by about 0.3 e at most, in perchlorates, where our DFT code's match a calculation with all the electrons."}, "notes": ["A Bader charge is not an oxidation state: in a salt it's usually smaller, and in an alloy it also counts how the atoms share the space.", "Our own script averages the atoms' charges, and gives any maximum of the density on a bond between two like atoms of a non-metal or metalloid to those atoms.", "The remaining notes are on the crystal's structure and ground state.", "The gap in r²SCAN+rVV10 is typically 20 to 30% too narrow, by our tests."], "values": {"mean_charges_e": {"K": 0.85, "Ni": 0.6, "P": 1.6, "S": -0.76}, "mean_basin_volumes_Å3": {"K": 21.7, "Ni": 15.9, "P": 10.4, "S": 31.9}}, "structure": {"cell": {"a": 8.243, "c": 10.558}, "sites": [["K", "4d", 0, 0.5, 0.25], ["Ni", "2a", 0, 0, 0], ["Ni", "2b", 0, 0, 0.5], ["P", "4f", 0.2495, 0.2495, 0], ["S", "8i", 0.2337, 0.4969, 0], ["S", "8j", 0.1354, 0.1354, 0.1463]], "relaxed_in": "r²SCAN+rVV10", "starting_structure": "a calculated one from the Materials Project"}, "ground_state": {"method": "r²SCAN+rVV10", "program": "our DFT code", "energy_above_hull_meV_per_atom": 19, "magnetic_order": "none"}, "notes_on_the_results": {"notes": ["The basins leave out 2% of the cell, where the density is under 0.001 electrons per bohr³."]}, "run_times": {"this_property": ["Our DFT code, r²SCAN+rVV10 single point with Bader charges (28 atoms, 64 k-points): 32 s on 16 vCPUs (AMD EPYC)."]}}